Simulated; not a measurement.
{"material": "amorphous Nb₀.₈Pr₀.₂O₂.₃ on GaN", "family": "amorphous insulators on GaN and silicon carbide", "design": {"channel": "GaN", "host": "Nb", "guest": "Pr", "share": 0.2, "nitrogen": 0}, "what": "one periodic stack of amorphous Nb₀.₈Pr₀.₂O₂.₃ and GaN(0001), with two interfaces", "formula": "Ga120Nb24Pr6H18N120O78", "method": "Quenched from the melt with the learned potential PET-MAD, and partly relaxed in r²SCAN (our DFT code) with the channel's inner planes held. The barriers use this stack's line-up, HSE06 edges for the channel, and dielectric-dependent PBE0 edges for the vibrating glass. The channel is two mirrored halves, whose backs are capped with hydrogen and face each other across a gap.", "check_against_measurements": {"summary": "Barriers for holes were compared with 18 photoemission values from three groups, mostly of simple oxides on GaN. A change of insulator within one group's values was 0.63 eV off, against 1.03 eV for predicting no change, but among the metal oxides alone it was hardly better than predicting no change. Barriers for electrons failed the same check (1.6 eV off, no better than no change), and oxynitrides, the interface's own dipole and the other properties are unchecked.", "properties": {"barrier for holes": {"bar": "missed, with an error in a change of 0.63 eV, where 0.5 was allowed and predicting no change gives 1.03", "least_change_taken_as_resolved": "0.65 eV"}}, "failed": {"barrier for electrons": "an error in a change of 1.63 eV, against a bar of 0.50 and 1.60 for predicting no change"}}, "known_limit": "Against 12 measured cases on GaN and SiC, ten of this method's conduction edges were within about 0.8 eV, as often high as low. MgO's was about 3 eV too low, and that of an oxide of Al and Ti 1.5 eV too high. So a change in the barrier for electrons between insulators was no better than predicting none. Where our DFT code holds a lanthanide's 4f shell in the core, it uses pslibrary's PAW files with an added f projector. That projector was set by agreement with VASP, so a repeat in VASP isn't wholly independent.", "caveats": ["The learned potential treated Pr as La. DFT has Pr with its 4f shell in the core, so the edges leave out any 4f levels.", "By our own rule, a cell is partly crystallised if its cations' strongest Bragg peak is over half a perfect crystal's. Glassy ones have 0.15 to 0.4 of it, and some lie between.", "The hybrid's gaps of these glasses can miss those of real films by about 2 eV either way. Silica's is 9.9 eV against a measured 8.9 (Afanas'ev and Stesmans, 2000), and MgO's barriers on GaN are 2.3 eV for holes and 0.1 for electrons, against a measured 1.2 and 2.8 (Supardan and colleagues, 2019)."], "quench_ps": 13.8, "partly_crystallised": false, "strongest_bragg_peak_of_the_cations": 0.283, "barriers_ev": {"electrons": 1.053, "holes": 1.158}, "r2scan_gap_at_one_k_point_ev": 2.12, "largest_force_left_ev_angstrom": 0.09, "structure_from_learned_potential": {"lattice_angstrom": [[9.567, 5.524, 0.0], [-9.567, 5.524, 0.0], [0.0, 0.0, 48.312]], "sites_fractional": [["Ga", 0.9974, 0.504, 0.5793], ["Ga", 0.1658, 0.8339, 0.5824], ["Ga", 0.0015, 0.0077, 0.5808], ["Ga", 0.1677, 0.3434, 0.5784], ["Ga", 0.3349, 0.6722, 0.5808], ["Ga", 0.3327, 0.1701, 0.5793], ["Ga", 0.497, 0.5003, 0.5795], ["Ga", 0.6681, 0.841, 0.5769], ["Ga", 0.5006, 0.0058, 0.5822], ["Ga", 0.6655, 0.3383, 0.5793], ["Ga", 0.8258, 0.6678, 0.5825], ["Ga", 0.8387, 0.1747, 0.5821], ["N", 0.1671, 0.6698, 0.568], ["N", 0.3317, 0.0008, 0.5685], ["N", 0.1664, 0.1729, 0.5673], ["N", 0.3356, 0.5079, 0.5666], ["N", 0.4987, 0.8408, 0.5668], ["N", 0.499, 0.335, 0.5663], ["N", 0.6632, 0.6694, 0.5672], ["N", 0.8382, 0.0093, 0.5671], ["N", 0.6688, 0.1699, 0.5688], ["N", 0.8305, 0.507, 0.5669], ["N", 0.9975, 0.8359, 0.5699], ["N", 0.998, 0.3384, 0.5662], ["Ga", 0.167, 0.6672, 0.5273], ["Ga", 0.3334, 0.9995, 0.5275], ["Ga", 0.1666, 0.1673, 0.5268], ["Ga", 0.334, 0.5015, 0.5265], ["Ga", 0.4989, 0.8344, 0.5267], ["Ga", 0.5, 0.3335, 0.5264], ["Ga", 0.6665, 0.6662, 0.5268], ["Ga", 0.835, 0.0025, 0.5267], ["Ga", 0.6671, 0.1664, 0.5276], ["Ga", 0.8329, 0.5012, 0.5268], ["Ga", 0.9995, 0.8332, 0.528], ["Ga", 0.999, 0.3335, 0.5265], ["N", 0.0, 0.5, 0.5138], ["N", 0.1667, 0.8333, 0.5138], ["N", 0.0, 0.0, 0.5138], ["N", 0.1667, 0.3333, 0.5138], ["N", 0.3333, 0.6667, 0.5138], ["N", 0.3333, 0.1667, 0.5138], ["N", 0.5, 0.5, 0.5138], ["N", 0.6667, 0.8333, 0.5138], ["N", 0.5, 0.0, 0.5138], ["N", 0.6667, 0.3333, 0.5138], ["N", 0.8333, 0.6667, 0.5138], ["N", 0.8333, 0.1667, 0.5138], ["Ga", 0.0, 0.5, 0.4732], ["Ga", 0.1667, 0.8333, 0.4732], ["Ga", 0.0, 0.0, 0.4732], ["Ga", 0.1667, 0.3333, 0.4732], ["Ga", 0.3333, 0.6667, 0.4732], ["Ga", 0.3333, 0.1667, 0.4732], ["Ga", 0.5, 0.5, 0.4732], ["Ga", 0.6667, 0.8333, 0.4732], ["Ga", 0.5, 0.0, 0.4732], ["Ga", 0.6667, 0.3333, 0.4732], ["Ga", 0.8333, 0.6667, 0.4732], ["Ga", 0.8333, 0.1667, 0.4732], ["N", 0.1667, 0.6667, 0.46], ["N", 0.3333, 1.0, 0.46], ["N", 0.1667, 0.1667, 0.46], ["N", 0.3333, 0.5, 0.46], ["N", 0.5, 0.8333, 0.46], ["N", 0.5, 0.3333, 0.46], ["N", 0.6667, 0.6667, 0.46], ["N", 0.8333, 1.0, 0.46], ["N", 0.6667, 0.1667, 0.46], ["N", 0.8333, 0.5, 0.46], ["N", 0.0, 0.8333, 0.46], ["N", 1.0, 0.3333, 0.46], ["Ga", 0.1667, 0.6667, 0.4195], ["Ga", 0.3333, 1.0, 0.4195], ["Ga", 0.1667, 0.1667, 0.4195], ["Ga", 0.3333, 0.5, 0.4195], ["Ga", 0.5, 0.8333, 0.4195], ["Ga", 0.5, 0.3333, 0.4195], ["Ga", 0.6667, 0.6667, 0.4195], ["Ga", 0.8333, 1.0, 0.4195], ["Ga", 0.6667, 0.1667, 0.4195], ["Ga", 0.8333, 0.5, 0.4195], ["Ga", 0.0, 0.8333, 0.4195], ["Ga", 1.0, 0.3333, 0.4195], ["N", 0.0, 0.5, 0.4062], ["N", 0.1667, 0.8333, 0.4062], ["N", 0.0, 0.0, 0.4062], ["N", 0.1667, 0.3333, 0.4062], ["N", 0.3333, 0.6667, 0.4062], ["N", 0.3333, 0.1667, 0.4062], ["N", 0.5, 0.5, 0.4062], ["N", 0.6667, 0.8333, 0.4062], ["N", 0.5, 0.0, 0.4062], ["N", 0.6667, 0.3333, 0.4062], ["N", 0.8333, 0.6667, 0.4062], ["N", 0.8333, 0.1667, 0.4062], ["Ga", 0.0, 0.5, 0.3657], ["Ga", 0.1667, 0.8333, 0.3657], ["Ga", 0.0, 0.0, 0.3657], ["Ga", 0.1667, 0.3333, 0.3657], ["Ga", 0.3333, 0.6667, 0.3657], ["Ga", 0.3333, 0.1667, 0.3657], ["Ga", 0.5, 0.5, 0.3657], ["Ga", 0.6667, 0.8333, 0.3657], ["Ga", 0.5, 0.0, 0.3657], ["Ga", 0.6667, 0.3333, 0.3657], ["Ga", 0.8333, 0.6667, 0.3657], ["Ga", 0.8333, 0.1667, 0.3657], ["N", 0.1667, 0.6667, 0.3525], ["N", 0.3333, 1.0, 0.3525], ["N", 0.1667, 0.1667, 0.3525], ["N", 0.3333, 0.5, 0.3525], ["N", 0.5, 0.8333, 0.3525], ["N", 0.5, 0.3333, 0.3525], ["N", 0.6667, 0.6667, 0.3525], ["N", 0.8333, 1.0, 0.3525], ["N", 0.6667, 0.1667, 0.3525], ["N", 0.8333, 0.5, 0.3525], ["N", 0.0, 0.8333, 0.3525], ["N", 1.0, 0.3333, 0.3525], ["H", 0.3333, 1.0, 0.3314], ["H", 0.1667, 0.1667, 0.3314], ["H", 0.3333, 0.5, 0.3314], ["H", 0.5, 0.8333, 0.3314], ["H", 0.6667, 0.6667, 0.3314], ["H", 0.6667, 0.1667, 0.3314], ["H", 0.8333, 0.5, 0.3314], ["H", 0.0, 0.8333, 0.3314], ["H", 1.0, 0.3333, 0.3314], ["Ga", 0.9993, 0.4979, 0.0004], ["Ga", 0.1671, 0.8348, 0.9995], ["Ga", 0.9999, 0.9995, 0.001], ["Ga", 0.1672, 0.335, 0.9991], ["Ga", 0.3363, 0.6674, 0.0004], ["Ga", 0.3358, 0.1682, 0.9995], ["Ga", 0.5015, 0.5006, 0.9995], ["Ga", 0.6684, 0.8365, 0.9996], ["Ga", 0.5044, 0.0007, 0.0008], ["Ga", 0.6669, 0.3315, 0.0007], ["Ga", 0.8318, 0.6647, 0.0011], ["Ga", 0.8355, 0.167, 0.0016], ["N", 0.1677, 0.668, 0.0123], ["N", 0.3349, 0.0004, 0.0123], ["N", 0.168, 0.1672, 0.0123], ["N", 0.3353, 0.4996, 0.0129], ["N", 0.5018, 0.8339, 0.0141], ["N", 0.5014, 0.3344, 0.0136], ["N", 0.6665, 0.6681, 0.0127], ["N", 0.8347, 0.9998, 0.0141], ["N", 0.6691, 0.168, 0.0142], ["N", 0.8323, 0.499, 0.0133], ["N", 0.9999, 0.8322, 0.0137], ["N", 0.0018, 0.3335, 0.0143], ["Ga", 0.167, 0.667, 0.0533], ["Ga", 0.3336, 0.0002, 0.0533], ["Ga", 0.1671, 0.1672, 0.0533], ["Ga", 0.3336, 0.4997, 0.0534], ["Ga", 0.5006, 0.8335, 0.0539], ["Ga", 0.5003, 0.3337, 0.0537], ["Ga", 0.6663, 0.667, 0.0535], ["Ga", 0.8332, 0.9997, 0.054], ["Ga", 0.6671, 0.1669, 0.0541], ["Ga", 0.8332, 0.4996, 0.0538], ["Ga", 0.0002, 0.8333, 0.0539], ["Ga", 0.0006, 0.3333, 0.054], ["N", 0.0, 0.5, 0.067], ["N", 0.1667, 0.8333, 0.067], ["N", 0.0, 0.0, 0.067], ["N", 0.1667, 0.3333, 0.067], ["N", 0.3333, 0.6667, 0.067], ["N", 0.3333, 0.1667, 0.067], ["N", 0.5, 0.5, 0.067], ["N", 0.6667, 0.8333, 0.067], ["N", 0.5, 0.0, 0.067], ["N", 0.6667, 0.3333, 0.067], ["N", 0.8333, 0.6667, 0.067], ["N", 0.8333, 0.1667, 0.067], ["Ga", 0.0, 0.5, 0.1075], ["Ga", 0.1667, 0.8333, 0.1075], ["Ga", 0.0, 0.0, 0.1075], ["Ga", 0.1667, 0.3333, 0.1075], ["Ga", 0.3333, 0.6667, 0.1075], ["Ga", 0.3333, 0.1667, 0.1075], ["Ga", 0.5, 0.5, 0.1075], ["Ga", 0.6667, 0.8333, 0.1075], ["Ga", 0.5, 0.0, 0.1075], ["Ga", 0.6667, 0.3333, 0.1075], ["Ga", 0.8333, 0.6667, 0.1075], ["Ga", 0.8333, 0.1667, 0.1075], ["N", 0.1667, 0.6667, 0.1208], ["N", 0.3333, 1.0, 0.1208], ["N", 0.1667, 0.1667, 0.1208], ["N", 0.3333, 0.5, 0.1208], ["N", 0.5, 0.8333, 0.1208], ["N", 0.5, 0.3333, 0.1208], ["N", 0.6667, 0.6667, 0.1208], ["N", 0.8333, 1.0, 0.1208], ["N", 0.6667, 0.1667, 0.1208], ["N", 0.8333, 0.5, 0.1208], ["N", 0.0, 0.8333, 0.1208], ["N", 1.0, 0.3333, 0.1208], ["Ga", 0.1667, 0.6667, 0.1613], ["Ga", 0.3333, 1.0, 0.1613], ["Ga", 0.1667, 0.1667, 0.1613], ["Ga", 0.3333, 0.5, 0.1613], ["Ga", 0.5, 0.8333, 0.1613], ["Ga", 0.5, 0.3333, 0.1613], ["Ga", 0.6667, 0.6667, 0.1613], ["Ga", 0.8333, 1.0, 0.1613], ["Ga", 0.6667, 0.1667, 0.1613], ["Ga", 0.8333, 0.5, 0.1613], ["Ga", 0.0, 0.8333, 0.1613], ["Ga", 1.0, 0.3333, 0.1613], ["N", 0.0, 0.5, 0.1745], ["N", 0.1667, 0.8333, 0.1745], ["N", 0.0, 0.0, 0.1745], ["N", 0.1667, 0.3333, 0.1745], ["N", 0.3333, 0.6667, 0.1745], ["N", 0.3333, 0.1667, 0.1745], ["N", 0.5, 0.5, 0.1745], ["N", 0.6667, 0.8333, 0.1745], ["N", 0.5, 0.0, 0.1745], ["N", 0.6667, 0.3333, 0.1745], ["N", 0.8333, 0.6667, 0.1745], ["N", 0.8333, 0.1667, 0.1745], ["Ga", 0.0, 0.5, 0.215], ["Ga", 0.1667, 0.8333, 0.215], ["Ga", 0.0, 0.0, 0.215], ["Ga", 0.1667, 0.3333, 0.215], ["Ga", 0.3333, 0.6667, 0.215], ["Ga", 0.3333, 0.1667, 0.215], ["Ga", 0.5, 0.5, 0.215], ["Ga", 0.6667, 0.8333, 0.215], ["Ga", 0.5, 0.0, 0.215], ["Ga", 0.6667, 0.3333, 0.215], ["Ga", 0.8333, 0.6667, 0.215], ["Ga", 0.8333, 0.1667, 0.215], ["N", 0.1667, 0.6667, 0.2283], ["N", 0.3333, 1.0, 0.2283], ["N", 0.1667, 0.1667, 0.2283], ["N", 0.3333, 0.5, 0.2283], ["N", 0.5, 0.8333, 0.2283], ["N", 0.5, 0.3333, 0.2283], ["N", 0.6667, 0.6667, 0.2283], ["N", 0.8333, 1.0, 0.2283], ["N", 0.6667, 0.1667, 0.2283], ["N", 0.8333, 0.5, 0.2283], ["N", 0.0, 0.8333, 0.2283], ["N", 1.0, 0.3333, 0.2283], ["H", 0.3333, 1.0, 0.2494], ["H", 0.1667, 0.1667, 0.2494], ["H", 0.3333, 0.5, 0.2494], ["H", 0.5, 0.8333, 0.2494], ["H", 0.6667, 0.6667, 0.2494], ["H", 0.6667, 0.1667, 0.2494], ["H", 0.8333, 0.5, 0.2494], ["H", 0.0, 0.8333, 0.2494], ["H", 1.0, 0.3333, 0.2494], ["Nb", 0.6489, 0.232, 0.7261], ["O", 0.9955, 0.3972, 0.6642], ["O", 0.5145, 0.4103, 0.8518], ["O", 0.108, 0.6685, 0.6777], ["O", 0.4833, 0.5029, 0.7337], ["Nb", 0.0422, 0.2881, 0.6439], ["O", 0.5252, 0.1736, 0.9155], ["O", 0.9823, 0.1746, 0.9198], ["O", 0.8642, 0.8713, 0.9169], ["Nb", 0.7383, 0.6603, 0.6578], ["O", 0.854, 0.2149, 0.8074], ["O", 0.6368, 0.1847, 0.7633], ["O", 0.9632, 0.1274, 0.6732], ["O", 0.3965, 0.3147, 0.9078], ["Pr", 0.7403, 0.9968, 0.7076], ["O", 0.5255, 0.7123, 0.9106], ["O", 0.5064, 0.0194, 0.6215], ["O", 0.5369, 0.0088, 0.9632], ["O", 0.6774, 0.2858, 0.867], ["O", 0.8792, 0.2153, 0.6205], ["O", 0.5496, 0.8332, 0.7959], ["O", 0.7026, 0.22, 0.6619], ["O", 0.0081, 0.0387, 0.6198], ["Nb", 0.1507, 0.8229, 0.6588], ["O", 0.3341, 0.9223, 0.6709], ["O", 0.6776, 0.8589, 0.9615], ["O", 0.3585, 0.196, 0.9617], ["O", 0.8404, 0.6663, 0.9619], ["Pr", 0.5223, 0.8542, 0.8432], ["Nb", 0.5348, 0.7963, 0.6387], ["Pr", 0.9856, 0.4967, 0.7112], ["Nb", 0.9787, 0.808, 0.9424], ["O", 0.3905, 0.1774, 0.7906], ["Nb", 0.4986, 0.8133, 0.9379], ["O", 0.8049, 0.6137, 0.8514], ["Pr", 0.6849, 0.6657, 0.8934], ["O", 0.5552, 0.0685, 0.7059], ["O", 0.9539, 0.7904, 0.6595], ["Nb", 0.2722, 0.4174, 0.7431], ["O", 0.5774, 0.1017, 0.8244], ["Nb", 0.5052, 0.2811, 0.8789], ["O", 0.678, 0.879, 0.6141], ["Nb", 0.8191, 0.3947, 0.6411], ["O", 0.6617, 0.4561, 0.9082], ["O", 0.3697, 0.7067, 0.6186], ["Nb", 0.024, 0.3645, 0.939], ["O", 0.4644, 0.4592, 0.6168], ["Nb", 0.5545, 0.7136, 0.7715], ["O", 0.8158, 0.2564, 0.7122], ["Nb", 0.395, 0.3185, 0.6429], ["Nb", 0.6549, 0.5594, 0.8287], ["O", 0.393, 0.8678, 0.918], ["O", 0.3695, 0.1145, 0.8671], ["O", 0.7386, 0.6674, 0.7003], ["O", 0.6327, 0.8155, 0.7399], ["Nb", 0.9455, 0.2551, 0.7725], ["Nb", 0.6063, 0.4872, 0.7101], ["O", 0.786, 0.8653, 0.6654], ["Nb", 0.2958, 0.131, 0.7043], ["O", 0.1579, 0.3539, 0.9617], ["O", 0.5707, 0.924, 0.6678], ["Nb", 0.8525, 0.0173, 0.9365], ["Pr", 0.2563, 0.8934, 0.8888], ["O", 0.7431, 0.4459, 0.7246], ["O", 0.5573, 0.6591, 0.6546], ["O", 0.2442, 0.2514, 0.7215], ["O", 0.8647, 0.1072, 0.7493], ["O", 0.5211, 0.4896, 0.9611], ["O", 0.0043, 0.7371, 0.909], ["O", 0.3188, 0.8045, 0.8576], ["O", 0.841, 0.1639, 0.9632], ["O", 0.9601, 0.5047, 0.6162], ["O", 0.1878, 0.4761, 0.7201], ["O", 0.328, 0.1754, 0.6172], ["O", 0.9361, 0.3543, 0.8579], ["O", 0.4282, 0.1838, 0.6671], ["O", 0.5577, 0.4549, 0.6714], ["O", 0.1584, 0.3859, 0.6149], ["O", 0.1526, 0.0145, 0.6734], ["O", 0.8128, 0.5216, 0.6649], ["O", 0.6841, 0.0093, 0.9205], ["Nb", 0.4975, 0.3378, 0.9406], ["O", 0.8234, 0.3005, 0.9212], ["O", 0.3624, 0.5776, 0.7683], ["Nb", 0.9783, 0.9815, 0.6563], ["O", 0.2317, 0.2983, 0.6575], ["O", 0.3717, 0.6885, 0.9632], ["O", 0.163, 0.8214, 0.6206], ["O", 0.6526, 0.6394, 0.7919], ["Nb", 0.5588, 0.215, 0.7972], ["Nb", 0.5183, 0.0701, 0.659], ["O", 0.9767, 0.9777, 0.9624], ["O", 0.6625, 0.4023, 0.8083], ["O", 0.951, 0.4075, 0.7579], ["Nb", 0.7766, 0.2062, 0.8445], ["O", 0.742, 0.0434, 0.8597], ["O", 0.6022, 0.6799, 0.8472], ["O", 0.6664, 0.3456, 0.6177], ["O", 0.6455, 0.3034, 0.9621], ["O", 0.9858, 0.4758, 0.9631], ["O", 0.4928, 0.269, 0.7166], ["Nb", 0.6557, 0.1596, 0.937], ["O", 0.1417, 0.8505, 0.9614], ["Pr", 0.893, 0.4842, 0.8889], ["O", 0.1403, 0.3084, 0.7709], ["O", 0.7731, 0.6597, 0.62], ["O", 0.25, 0.991, 0.7254], ["O", 0.092, 0.4856, 0.9108]]}, "structure_after_r2scan": {"lattice_angstrom": [[9.567, 5.524, 0.0], [-9.567, 5.524, 0.0], [0.0, 0.0, 48.312]], "sites_fractional": [["Ga", 0.9983, 0.4998, 0.5796], ["Ga", 0.1661, 0.8294, 0.5828], ["Ga", 0.0014, 0.0035, 0.5815], ["Ga", 0.1679, 0.3381, 0.5785], ["Ga", 0.3355, 0.6678, 0.5809], ["Ga", 0.3333, 0.1648, 0.5792], ["Ga", 0.4964, 0.4942, 0.5802], ["Ga", 0.6678, 0.8356, 0.577], ["Ga", 0.5004, 0.0005, 0.5824], ["Ga", 0.6662, 0.3333, 0.5795], ["Ga", 0.8247, 0.6619, 0.5826], ["Ga", 0.8378, 0.1699, 0.5818], ["N", 0.1676, 0.6658, 0.568], ["N", 0.3319, 0.9955, 0.5682], ["N", 0.1665, 0.1678, 0.5674], ["N", 0.3354, 0.503, 0.5668], ["N", 0.4994, 0.8366, 0.567], ["N", 0.4998, 0.3306, 0.5663], ["N", 0.6621, 0.6637, 0.5671], ["N", 0.8379, 0.0046, 0.5673], ["N", 0.6684, 0.165, 0.5684], ["N", 0.8314, 0.5026, 0.567], ["N", 0.9971, 0.8318, 0.5703], ["N", 0.9986, 0.3342, 0.5663], ["Ga", 0.1671, 0.6667, 0.5274], ["Ga", 0.3334, 0.9987, 0.5276], ["Ga", 0.1665, 0.1667, 0.5269], ["Ga", 0.3341, 0.5011, 0.5267], ["Ga", 0.499, 0.8341, 0.5269], ["Ga", 0.5002, 0.3332, 0.5265], ["Ga", 0.6662, 0.6654, 0.5269], ["Ga", 0.835, 0.002, 0.5269], ["Ga", 0.6669, 0.1658, 0.5276], ["Ga", 0.833, 0.5007, 0.527], ["Ga", 0.9994, 0.8327, 0.5282], ["Ga", 0.9992, 0.3332, 0.5266], ["N", 0.0, 0.5, 0.5138], ["N", 0.1667, 0.8333, 0.5138], ["N", 0.0, 0.0, 0.5138], ["N", 0.1667, 0.3333, 0.5138], ["N", 0.3333, 0.6667, 0.5138], ["N", 0.3333, 0.1667, 0.5138], ["N", 0.5, 0.5, 0.5138], ["N", 0.6667, 0.8333, 0.5138], ["N", 0.5, 0.0, 0.5138], ["N", 0.6667, 0.3333, 0.5138], ["N", 0.8333, 0.6667, 0.5138], ["N", 0.8333, 0.1667, 0.5138], ["Ga", 0.0, 0.5, 0.4732], ["Ga", 0.1667, 0.8333, 0.4732], ["Ga", 0.0, 0.0, 0.4732], ["Ga", 0.1667, 0.3333, 0.4732], ["Ga", 0.3333, 0.6667, 0.4732], ["Ga", 0.3333, 0.1667, 0.4732], ["Ga", 0.5, 0.5, 0.4732], ["Ga", 0.6667, 0.8333, 0.4732], ["Ga", 0.5, 0.0, 0.4732], ["Ga", 0.6667, 0.3333, 0.4732], ["Ga", 0.8333, 0.6667, 0.4732], ["Ga", 0.8333, 0.1667, 0.4732], ["N", 0.1667, 0.6667, 0.46], ["N", 0.3333, 1.0, 0.46], ["N", 0.1667, 0.1667, 0.46], ["N", 0.3333, 0.5, 0.46], ["N", 0.5, 0.8333, 0.46], ["N", 0.5, 0.3333, 0.46], ["N", 0.6667, 0.6667, 0.46], ["N", 0.8333, 1.0, 0.46], ["N", 0.6667, 0.1667, 0.46], ["N", 0.8333, 0.5, 0.46], ["N", 0.0, 0.8333, 0.46], ["N", 1.0, 0.3333, 0.46], ["Ga", 0.1667, 0.6667, 0.4195], ["Ga", 0.3333, 1.0, 0.4195], ["Ga", 0.1667, 0.1667, 0.4195], ["Ga", 0.3333, 0.5, 0.4195], ["Ga", 0.5, 0.8333, 0.4195], ["Ga", 0.5, 0.3333, 0.4195], ["Ga", 0.6667, 0.6667, 0.4195], ["Ga", 0.8333, 1.0, 0.4195], ["Ga", 0.6667, 0.1667, 0.4195], ["Ga", 0.8333, 0.5, 0.4195], ["Ga", 0.0, 0.8333, 0.4195], ["Ga", 1.0, 0.3333, 0.4195], ["N", 0.0, 0.5, 0.4062], ["N", 0.1667, 0.8333, 0.4062], ["N", 0.0, 0.0, 0.4062], ["N", 0.1667, 0.3333, 0.4062], ["N", 0.3333, 0.6667, 0.4062], ["N", 0.3333, 0.1667, 0.4062], ["N", 0.5, 0.5, 0.4062], ["N", 0.6667, 0.8333, 0.4062], ["N", 0.5, 0.0, 0.4062], ["N", 0.6667, 0.3333, 0.4062], ["N", 0.8333, 0.6667, 0.4062], ["N", 0.8333, 0.1667, 0.4062], ["Ga", 0.0, 0.5, 0.3657], ["Ga", 0.1667, 0.8333, 0.3657], ["Ga", 0.0, 0.0, 0.3657], ["Ga", 0.1667, 0.3333, 0.3657], ["Ga", 0.3333, 0.6667, 0.3657], ["Ga", 0.3333, 0.1667, 0.3657], ["Ga", 0.5, 0.5, 0.3657], ["Ga", 0.6667, 0.8333, 0.3657], ["Ga", 0.5, 0.0, 0.3657], ["Ga", 0.6667, 0.3333, 0.3657], ["Ga", 0.8333, 0.6667, 0.3657], ["Ga", 0.8333, 0.1667, 0.3657], ["N", 0.1667, 0.6667, 0.3525], ["N", 0.3333, 1.0, 0.3525], ["N", 0.1667, 0.1667, 0.3525], ["N", 0.3333, 0.5, 0.3525], ["N", 0.5, 0.8333, 0.3525], ["N", 0.5, 0.3333, 0.3525], ["N", 0.6667, 0.6667, 0.3525], ["N", 0.8333, 1.0, 0.3525], ["N", 0.6667, 0.1667, 0.3525], ["N", 0.8333, 0.5, 0.3525], ["N", 0.0, 0.8333, 0.3525], ["N", 1.0, 0.3333, 0.3525], ["H", 0.3333, 1.0, 0.3314], ["H", 0.1667, 0.1667, 0.3314], ["H", 0.3333, 0.5, 0.3314], ["H", 0.5, 0.8333, 0.3314], ["H", 0.6667, 0.6667, 0.3314], ["H", 0.6667, 0.1667, 0.3314], ["H", 0.8333, 0.5, 0.3314], ["H", 0.0, 0.8333, 0.3314], ["H", 1.0, 0.3333, 0.3314], ["Ga", 0.9986, 0.4967, 0.0001], ["Ga", 0.1664, 0.8346, 0.9994], ["Ga", 0.9989, 0.9983, 0.0004], ["Ga", 0.1665, 0.3345, 0.999], ["Ga", 0.3355, 0.6675, 0.0002], ["Ga", 0.3353, 0.168, 0.9998], ["Ga", 0.5018, 0.5008, 0.9998], ["Ga", 0.6674, 0.8363, 0.9994], ["Ga", 0.5037, 0.0001, 0.0008], ["Ga", 0.6667, 0.3312, 0.0009], ["Ga", 0.8323, 0.6644, 0.0009], ["Ga", 0.835, 0.1667, 0.0012], ["N", 0.1667, 0.6675, 0.0122], ["N", 0.3344, 0.0001, 0.0124], ["N", 0.1669, 0.1663, 0.0122], ["N", 0.3349, 0.4997, 0.0127], ["N", 0.5015, 0.8337, 0.0141], ["N", 0.5013, 0.3342, 0.0138], ["N", 0.6674, 0.6686, 0.0126], ["N", 0.8345, 0.9997, 0.0138], ["N", 0.6688, 0.1673, 0.0142], ["N", 0.8325, 0.4989, 0.0133], ["N", 0.9994, 0.8322, 0.0136], ["N", 0.0013, 0.3327, 0.0142], ["Ga", 0.1667, 0.6669, 0.0531], ["Ga", 0.3335, 0.0, 0.0533], ["Ga", 0.1667, 0.167, 0.0531], ["Ga", 0.3334, 0.4997, 0.0533], ["Ga", 0.5005, 0.8334, 0.0539], ["Ga", 0.5002, 0.3336, 0.0538], ["Ga", 0.6666, 0.6672, 0.0533], ["Ga", 0.8332, 0.9998, 0.0538], ["Ga", 0.6671, 0.1668, 0.0541], ["Ga", 0.8332, 0.4997, 0.0537], ["Ga", 0.0, 0.8333, 0.0538], ["Ga", 0.0004, 0.3332, 0.0539], ["N", 0.0, 0.5, 0.067], ["N", 0.1667, 0.8333, 0.067], ["N", 0.0, 0.0, 0.067], ["N", 0.1667, 0.3333, 0.067], ["N", 0.3333, 0.6667, 0.067], ["N", 0.3333, 0.1667, 0.067], ["N", 0.5, 0.5, 0.067], ["N", 0.6667, 0.8333, 0.067], ["N", 0.5, 0.0, 0.067], ["N", 0.6667, 0.3333, 0.067], ["N", 0.8333, 0.6667, 0.067], ["N", 0.8333, 0.1667, 0.067], ["Ga", 0.0, 0.5, 0.1075], ["Ga", 0.1667, 0.8333, 0.1075], ["Ga", 0.0, 0.0, 0.1075], ["Ga", 0.1667, 0.3333, 0.1075], ["Ga", 0.3333, 0.6667, 0.1075], ["Ga", 0.3333, 0.1667, 0.1075], ["Ga", 0.5, 0.5, 0.1075], ["Ga", 0.6667, 0.8333, 0.1075], ["Ga", 0.5, 0.0, 0.1075], ["Ga", 0.6667, 0.3333, 0.1075], ["Ga", 0.8333, 0.6667, 0.1075], ["Ga", 0.8333, 0.1667, 0.1075], ["N", 0.1667, 0.6667, 0.1208], ["N", 0.3333, 1.0, 0.1208], ["N", 0.1667, 0.1667, 0.1208], ["N", 0.3333, 0.5, 0.1208], ["N", 0.5, 0.8333, 0.1208], ["N", 0.5, 0.3333, 0.1208], ["N", 0.6667, 0.6667, 0.1208], ["N", 0.8333, 1.0, 0.1208], ["N", 0.6667, 0.1667, 0.1208], ["N", 0.8333, 0.5, 0.1208], ["N", 0.0, 0.8333, 0.1208], ["N", 1.0, 0.3333, 0.1208], ["Ga", 0.1667, 0.6667, 0.1613], ["Ga", 0.3333, 1.0, 0.1613], ["Ga", 0.1667, 0.1667, 0.1613], ["Ga", 0.3333, 0.5, 0.1613], ["Ga", 0.5, 0.8333, 0.1613], ["Ga", 0.5, 0.3333, 0.1613], ["Ga", 0.6667, 0.6667, 0.1613], ["Ga", 0.8333, 1.0, 0.1613], ["Ga", 0.6667, 0.1667, 0.1613], ["Ga", 0.8333, 0.5, 0.1613], ["Ga", 0.0, 0.8333, 0.1613], ["Ga", 1.0, 0.3333, 0.1613], ["N", 0.0, 0.5, 0.1745], ["N", 0.1667, 0.8333, 0.1745], ["N", 0.0, 0.0, 0.1745], ["N", 0.1667, 0.3333, 0.1745], ["N", 0.3333, 0.6667, 0.1745], ["N", 0.3333, 0.1667, 0.1745], ["N", 0.5, 0.5, 0.1745], ["N", 0.6667, 0.8333, 0.1745], ["N", 0.5, 0.0, 0.1745], ["N", 0.6667, 0.3333, 0.1745], ["N", 0.8333, 0.6667, 0.1745], ["N", 0.8333, 0.1667, 0.1745], ["Ga", 0.0, 0.5, 0.215], ["Ga", 0.1667, 0.8333, 0.215], ["Ga", 0.0, 0.0, 0.215], ["Ga", 0.1667, 0.3333, 0.215], ["Ga", 0.3333, 0.6667, 0.215], ["Ga", 0.3333, 0.1667, 0.215], ["Ga", 0.5, 0.5, 0.215], ["Ga", 0.6667, 0.8333, 0.215], ["Ga", 0.5, 0.0, 0.215], ["Ga", 0.6667, 0.3333, 0.215], ["Ga", 0.8333, 0.6667, 0.215], ["Ga", 0.8333, 0.1667, 0.215], ["N", 0.1667, 0.6667, 0.2283], ["N", 0.3333, 1.0, 0.2283], ["N", 0.1667, 0.1667, 0.2283], ["N", 0.3333, 0.5, 0.2283], ["N", 0.5, 0.8333, 0.2283], ["N", 0.5, 0.3333, 0.2283], ["N", 0.6667, 0.6667, 0.2283], ["N", 0.8333, 1.0, 0.2283], ["N", 0.6667, 0.1667, 0.2283], ["N", 0.8333, 0.5, 0.2283], ["N", 0.0, 0.8333, 0.2283], ["N", 1.0, 0.3333, 0.2283], ["H", 0.3333, 1.0, 0.2494], ["H", 0.1667, 0.1667, 0.2494], ["H", 0.3333, 0.5, 0.2494], ["H", 0.5, 0.8333, 0.2494], ["H", 0.6667, 0.6667, 0.2494], ["H", 0.6667, 0.1667, 0.2494], ["H", 0.8333, 0.5, 0.2494], ["H", 0.0, 0.8333, 0.2494], ["H", 1.0, 0.3333, 0.2494], ["Nb", 0.6482, 0.2046, 0.7262], ["O", 0.9916, 0.3661, 0.6641], ["O", 0.5234, 0.425, 0.855], ["O", 0.0993, 0.6422, 0.6782], ["O", 0.4846, 0.4708, 0.7335], ["Nb", 0.0367, 0.2561, 0.6436], ["O", 0.5284, 0.1784, 0.9161], ["O", 0.9765, 0.1666, 0.9203], ["O", 0.8523, 0.8584, 0.9167], ["Nb", 0.7353, 0.6331, 0.6578], ["O", 0.8543, 0.2004, 0.8083], ["O", 0.6269, 0.169, 0.7639], ["O", 0.961, 0.1002, 0.6742], ["O", 0.4023, 0.3221, 0.9086], ["Pr", 0.7399, 0.9742, 0.7074], ["O", 0.5207, 0.7119, 0.911], ["O", 0.5059, 0.0018, 0.6215], ["O", 0.5338, 0.0085, 0.9633], ["O", 0.6778, 0.2837, 0.8666], ["O", 0.871, 0.1977, 0.6205], ["O", 0.5404, 0.8164, 0.7922], ["O", 0.6975, 0.2, 0.6628], ["O", 0.008, 0.0322, 0.6207], ["Nb", 0.1476, 0.7972, 0.659], ["O", 0.3314, 0.8958, 0.6709], ["O", 0.6739, 0.8583, 0.9616], ["O", 0.3576, 0.1945, 0.962], ["O", 0.8434, 0.6632, 0.9618], ["Pr", 0.5297, 0.8542, 0.8395], ["Nb", 0.5365, 0.7734, 0.6391], ["Pr", 0.9842, 0.4592, 0.7107], ["Nb", 0.9783, 0.8045, 0.9417], ["O", 0.3693, 0.1324, 0.793], ["Nb", 0.4915, 0.8147, 0.9374], ["O", 0.8108, 0.6064, 0.8504], ["Pr", 0.6719, 0.6576, 0.892], ["O", 0.5518, 0.0393, 0.7064], ["O", 0.9501, 0.7659, 0.6571], ["Nb", 0.271, 0.3873, 0.7438], ["O", 0.5799, 0.0939, 0.8247], ["Nb", 0.5107, 0.2847, 0.8798], ["O", 0.6802, 0.8541, 0.6146], ["Nb", 0.8197, 0.3705, 0.6407], ["O", 0.668, 0.4577, 0.9078], ["O", 0.3726, 0.6888, 0.6186], ["Nb", 0.022, 0.3598, 0.9387], ["O", 0.457, 0.4399, 0.6168], ["Nb", 0.5547, 0.6949, 0.7699], ["O", 0.8145, 0.2231, 0.7122], ["Nb", 0.3941, 0.2987, 0.6429], ["Nb", 0.66, 0.5578, 0.8284], ["O", 0.3874, 0.8705, 0.9177], ["O", 0.3707, 0.1188, 0.8683], ["O", 0.7419, 0.6394, 0.6996], ["O", 0.6282, 0.7861, 0.7371], ["Nb", 0.9403, 0.2269, 0.7734], ["Nb", 0.6077, 0.4588, 0.7097], ["O", 0.7842, 0.8406, 0.666], ["Nb", 0.2963, 0.1043, 0.7042], ["O", 0.1553, 0.3489, 0.9616], ["O", 0.5722, 0.9035, 0.6675], ["Nb", 0.8441, 0.0072, 0.9362], ["Pr", 0.253, 0.8883, 0.8857], ["O", 0.7463, 0.4172, 0.7236], ["O", 0.555, 0.6346, 0.6554], ["O", 0.2449, 0.2225, 0.7217], ["O", 0.8497, 0.0755, 0.7511], ["O", 0.5222, 0.4887, 0.9617], ["O", 0.0117, 0.7382, 0.9081], ["O", 0.3242, 0.8018, 0.8551], ["O", 0.8357, 0.1611, 0.9629], ["O", 0.9613, 0.4867, 0.6165], ["O", 0.1883, 0.4471, 0.7204], ["O", 0.3297, 0.1569, 0.6169], ["O", 0.9375, 0.3513, 0.858], ["O", 0.4219, 0.1562, 0.6665], ["O", 0.557, 0.428, 0.6707], ["O", 0.1543, 0.3609, 0.6156], ["O", 0.1435, 0.9797, 0.6753], ["O", 0.8122, 0.4966, 0.6644], ["O", 0.6787, 0.0071, 0.9206], ["Nb", 0.4976, 0.3364, 0.9415], ["O", 0.8228, 0.2991, 0.9208], ["O", 0.3652, 0.5464, 0.7681], ["Nb", 0.9752, 0.9557, 0.6564], ["O", 0.2278, 0.2698, 0.6576], ["O", 0.3668, 0.6911, 0.9631], ["O", 0.1632, 0.8055, 0.6205], ["O", 0.6625, 0.6378, 0.7912], ["Nb", 0.5448, 0.1959, 0.7978], ["Nb", 0.5161, 0.0471, 0.6591], ["O", 0.9718, 0.9715, 0.9619], ["O", 0.6312, 0.3857, 0.8083], ["O", 0.9468, 0.3776, 0.7576], ["Nb", 0.7787, 0.202, 0.8454], ["O", 0.7401, 0.0378, 0.8605], ["O", 0.6133, 0.687, 0.8455], ["O", 0.6669, 0.3273, 0.6176], ["O", 0.6474, 0.3043, 0.9625], ["O", 0.9836, 0.4703, 0.9631], ["O", 0.4958, 0.2437, 0.7155], ["Nb", 0.6571, 0.16, 0.9376], ["O", 0.1385, 0.8484, 0.9616], ["Pr", 0.8922, 0.4837, 0.8891], ["O", 0.1351, 0.2772, 0.7705], ["O", 0.7651, 0.6357, 0.6196], ["O", 0.2606, 0.9725, 0.7268], ["O", 0.0908, 0.4832, 0.911]]}, "definitions": "The barrier for holes is the channel's valence edge less the insulator's, and that for electrons is the insulator's conduction edge less the channel's. By our own rule, the glass's valence edge passes over one filled level for every 20 anions, which in oxides usually puts it 0.2 to 0.7 eV under the highest, and with nitrogen can put it further. Its conduction edge passes over up to as many empty levels that are spread over fewer than ten atoms.", "run_times": ["r²SCAN and HSE06 on the channel's crystal in our DFT code (4 atoms): 11 s on 16 vCPUs (Intel Xeon).", "melt, quench and vibrations of the glass with PET-MAD, 6 runs (99 atoms): 1,086 to 1,488 s each on 4 vCPUs (Intel Xeon).", "r²SCAN relaxation of the glass in our DFT code, 6 runs (99 atoms): 230 to 837 s each on 16 vCPUs (AMD EPYC).", "levels of the glass in our DFT code, once with HSE06 and twice with dielectric-dependent PBE0, 6 runs (99 atoms): 269 to 828 s each on 16 vCPUs (AMD EPYC, Intel Xeon).", "melt and quench of the insulator on the channel with PET-MAD, 10 runs (276 atoms): 1,212 to 19,611 s each on 16 vCPUs (AMD EPYC).", "r²SCAN relaxation of the stack in our DFT code, 10 runs (366 atoms): 498 to 903 s each on 16 vCPUs (AMD EPYC, Intel Xeon)."]}